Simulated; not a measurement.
{"material": "amorphous SiO₂/largely crystalline HfO₂ with an oxide layer of Lu, at 3.6×10¹⁴ cations/cm²", "family": "thinner and thicker dipole layers between amorphous silica and largely crystalline hafnia", "design": {"dopant": "Lu", "codopant": null, "share": 50, "cations": 4}, "added_cations_1e14_per_cm2": {"Lu": 3.63}, "method": "Learned potentials made this structure. NEP89 quenched the two films, and PET-MAD relaxed them, and then, with every mass set to 25 u, melted the middle of the stack at 5000 K, held it at 3200 K for 4.5 ps, cooled it to 1400 K in 9 ps and then to 100 K, and relaxed it. r²SCAN at 500 eV (PAW, Γ point, dipole correction) then relaxed it for up to 12 steps, towards 0.12 eV/Å. Atoms tagged 0 stayed where the potentials put them, and those tagged 2 moved as one body. The undoped stacks' and crystalline oxides' values were calculated beforehand in the DFT code, with the same PAW files. A threshold shift is the vacuum step of a blank, which is the same stack with a layer of HfO₂, less this stack's. The blank's layer has as many cations as this one. What HSE06 adds to the blank is taken from a blank with eight. No cell was tested for whether bonds still join the silica to the hafnia.", "check_against_measurements": "At this dose the method failed its check. With La, Al and Y, mean shifts from the blank were 0.165 V off, where predicting no shift gives 0.166, though the three came out in the measured order. From the stack with no layer, which wasn't the check's zero, they were 0.05 V off. The measured values were interpolated or scaled from other doses, and the other elements and quantities are unchecked at this one. No measured shift was compared for Lu.", "limits": "There is no silicon channel, gate metal or fixed charge, and the layer was put at the interface by hand. The potentials have no explicit long-range electrostatics. PET-MAD's energies favour large dipoles more than r²SCAN's do, so it probably exaggerates differences between layers. The slab's free faces can set its gap. The melt's height is fixed by an assumed volume for each oxide, which the added thickness mostly repeats.", "note": "This is one small glass. Its step scatters from glass to glass by 0.6 to 1.2 V, depending on the layer, so only the mean of many is a prediction. A state's shares are as the DFT code divides it among the atoms, and another division would give other shares.", "zero_of_the_shifts": "The blank only adds HfO₂ to HfO₂, which should shift nothing, yet its vacuum step lies 0.21 ± 0.05 V from that of the stack with no layer, for an unknown cause. So the zero of these shifts is unsure by about that much, and those from the blank were mostly more negative than the measured ones. This layer's mean shift is negative from the blank and positive from the stack with no layer, so the calculation doesn't show which way it moves a threshold.", "threshold_shift_of_all_cells_V": {"mean": -0.047, "standard_error": 0.087, "cells": 128, "mean_from_the_stack_with_no_layer": 0.166}, "r2SCAN": {"vacuum_step_hafnia_less_silica_eV": -1.094, "slab_gap_eV": 4.054, "highest_filled_state_shares": {"O": 0.95, "Si": 0.0, "Hf": 0.04, "Lu": 0.01}, "lowest_empty_state_shares": {"O": 0.43, "Si": 0.01, "Hf": 0.55, "Lu": 0.01}, "threshold_shift_V": 0.107, "largest_force_left_eV_per_angstrom": 0.298, "dopants": {"Lu": {"effective_coordination_number": 5.1, "oxygen_bond_angstrom": 2.18, "share_of_its_oxygens_on_Si": 0.37, "share_of_its_oxygens_on_Hf": 0.74}}, "Si_O_Si_bridges": 43, "oxygens_on_one_Si": 11, "O_O_bonds": 0}, "structure_from_the_learned_potentials": {"cell_angstrom": [10.5, 10.5, 28.0], "elements": "O O O O O O Si O O O O Si O Si O O O O O O Si Si O O O Si O O Si Si O O Si O O O Si Si O O O Si O Si O Si O O O O O Si Si Si O O Si Si O Si O Si O Si O O O Si O O O Si O O O Hf O O O Hf Hf Hf O O O Hf Hf O O O O O O O O O O O Hf O O Hf O Hf O Hf O O Hf Hf O O Hf O O Hf Hf Hf O O O O O Hf Hf Hf O O O O O O Hf O O O Hf Hf O O Hf Hf O O O O Lu Lu O Lu O O Lu O", "tags": "1000110101101101010001000110101111010011010010111001100011011011001000101211222212112122121222211111122121122121211221122221211112122112111222121111111111", "positions_angstrom": [[9.08, 8.18, 12.772], [0.661, 9.747, 8.263], [6.392, 0.08, 5.998], [7.056, 6.276, 7.888], [9.145, 10.284, 11.045], [6.49, 4.481, 9.718], [3.548, 4.322, 8.51], [2.518, 1.991, 16.804], [1.014, 5.761, 5.64], [1.865, 8.811, 10.597], [5.714, 8.241, 13.174], [2.032, 4.522, 5.939], [5.629, 6.355, 11.388], [6.408, 9.421, 10.008], [0.21, 8.219, 6.145], [8.649, 1.972, 9.522], [8.786, 9.761, 6.988], [3.894, 5.343, 9.705], [6.623, 9.384, 8.413], [3.448, 2.837, 9.158], [7.683, 5.137, 8.819], [4.972, 7.774, 11.84], [4.848, 4.446, 7.541], [6.923, 8.059, 6.063], [3.56, 4.6, 5.288], [10.148, 6.435, 9.612], [4.796, 3.852, 11.602], [0.083, 6.417, 8.052], [1.623, 10.08, 9.589], [8.781, 2.547, 8.013], [7.456, 8.385, 10.671], [2.29, 4.665, 12.533], [1.903, 8.027, 12.054], [3.415, 7.426, 12.207], [0.452, 0.403, 5.885], [0.514, 3.261, 11.423], [10.4, 6.648, 6.442], [6.131, 1.59, 6.566], [0.705, 5.496, 10.378], [0.91, 6.073, 15.095], [1.228, 3.154, 5.49], [0.699, 4.915, 11.912], [7.602, 1.926, 7.125], [0.953, 1.858, 6.451], [9.97, 7.914, 10.238], [5.069, 4.354, 5.934], [8.708, 5.75, 9.878], [4.999, 8.852, 10.604], [8.183, 1.97, 12.147], [2.431, 1.623, 7.061], [10.278, 2.245, 7.506], [1.249, 1.877, 11.708], [8.167, 1.087, 10.814], [3.51, 1.493, 8.253], [5.62, 2.829, 5.614], [5.017, 1.381, 7.719], [8.934, 8.676, 11.264], [3.509, 3.498, 12.474], [8.871, 6.285, 5.955], [5.244, 5.03, 10.591], [1.06, 0.798, 10.537], [7.275, 6.494, 6.297], [3.582, 0.696, 14.503], [0.388, 0.067, 17.666], [2.263, 4.556, 7.551], [8.531, 4.134, 7.881], [6.692, 0.447, 10.491], [10.399, 9.663, 6.818], [6.222, 5.468, 5.542], [3.064, 0.186, 9.062], [0.965, 6.736, 12.467], [7.186, 9.444, 6.878], [0.463, 1.391, 18.655], [4.112, 10.281, 22.7], [4.33, 6.572, 15.131], [9.214, 8.29, 18.591], [9.348, 2.634, 20.699], [7.608, 7.84, 22.655], [7.614, 10.283, 22.703], [5.859, 3.882, 22.283], [5.851, 2.929, 18.529], [7.611, 1.223, 21.178], [0.767, 9.313, 18.646], [9.358, 10.123, 17.38], [4.109, 2.588, 22.65], [1.793, 0.151, 14.429], [4.114, 6.468, 21.177], [9.361, 0.104, 20.889], [0.655, 1.423, 13.233], [4.108, 5.031, 22.708], [0.576, 6.827, 19.098], [2.354, 2.628, 20.698], [0.614, 5.028, 22.712], [9.356, 7.882, 20.697], [5.863, 0.105, 20.886], [5.845, 1.717, 16.893], [7.594, 4.183, 18.878], [2.87, 4.55, 16.21], [2.474, 2.774, 18.545], [5.894, 7.092, 17.096], [8.517, 1.595, 15.439], [5.864, 9.133, 22.275], [5.857, 2.631, 20.695], [4.242, 5.709, 17.26], [7.609, 5.032, 22.712], [9.294, 3.131, 18.58], [2.481, 6.908, 17.156], [0.604, 2.586, 22.653], [9.358, 3.882, 22.287], [5.749, 8.334, 18.686], [5.863, 5.352, 20.893], [3.899, 3.688, 14.021], [7.611, 6.471, 21.183], [5.936, 4.483, 16.964], [7.39, 9.39, 18.529], [2.365, 9.13, 22.275], [0.615, 6.465, 21.18], [7.524, 0.489, 16.77], [9.234, 4.373, 16.937], [2.37, 7.877, 20.691], [7.604, 2.589, 22.655], [4.118, 7.838, 22.648], [9.362, 5.355, 20.9], [2.446, 8.123, 18.667], [4.111, 1.219, 21.175], [2.737, 5.552, 14.527], [7.657, 6.831, 19.032], [9.333, 7.066, 17.056], [1.13, 10.373, 16.253], [0.619, 7.836, 22.647], [7.771, 1.653, 18.685], [2.362, 5.35, 20.89], [9.362, 9.134, 22.28], [1.673, 9.095, 13.26], [4.173, 6.74, 19.09], [0.612, 10.277, 22.706], [7.656, 5.646, 17.29], [6.138, 7.715, 15.029], [4.163, 1.647, 19.141], [2.359, 0.102, 20.886], [0.61, 1.218, 21.18], [2.36, 3.881, 22.283], [4.026, 4.086, 18.531], [5.864, 7.88, 20.691], [0.735, 3.941, 18.601], [6.671, 9.456, 15.802], [0.616, 5.674, 17.252], [9.616, 6.635, 14.046], [9.953, 4.753, 13.035], [4.162, 2.304, 15.665], [2.84, 2.113, 11.999], [4.048, 9.271, 18.406], [9.281, 2.551, 13.707], [7.645, 6.411, 15.11]]}, "structure_after_r2SCAN": {"cell_angstrom": [10.5, 10.5, 28.0], "elements": "O O O O O O Si O O O O Si O Si O O O O O O Si Si O O O Si O O Si Si O O Si O O O Si Si O O O Si O Si O Si O O O O O Si Si Si O O Si Si O Si O Si O Si O O O Si O O O Si O O O Hf O O O Hf Hf Hf O O O Hf Hf O O O O O O O O O O O Hf O O Hf O Hf O Hf O O Hf Hf O O Hf O O Hf Hf Hf O O O O O Hf Hf Hf O O O O O O Hf O O O Hf Hf O O Hf Hf O O O O Lu Lu O Lu O O Lu O", "tags": "1000110101101101010001000110101111010011010010111001100011011011001000101211222212112122121222211111122121122121211221122221211112122112111222121111111111", "positions_angstrom": [[9.099, 8.284, 12.774], [0.661, 9.747, 8.263], [6.392, 0.08, 5.998], [7.056, 6.276, 7.888], [9.218, 10.302, 10.988], [6.498, 4.484, 9.694], [3.548, 4.322, 8.51], [3.289, 2.323, 16.419], [1.014, 5.761, 5.64], [1.938, 8.868, 10.567], [5.904, 8.487, 12.969], [2.032, 4.522, 5.939], [5.649, 6.389, 11.377], [6.459, 9.466, 10.0], [0.21, 8.219, 6.145], [8.672, 1.999, 9.529], [8.786, 9.761, 6.988], [3.905, 5.341, 9.712], [6.623, 9.384, 8.413], [3.448, 2.837, 9.158], [7.683, 5.137, 8.819], [5.068, 7.86, 11.773], [4.848, 4.446, 7.541], [6.923, 8.059, 6.063], [3.56, 4.6, 5.288], [10.168, 6.404, 9.612], [4.948, 3.849, 11.578], [0.083, 6.417, 8.052], [1.624, 10.11, 9.556], [8.781, 2.547, 8.013], [7.508, 8.415, 10.636], [2.519, 4.72, 12.432], [2.013, 8.069, 11.983], [3.531, 7.531, 12.255], [0.452, 0.403, 5.885], [0.598, 3.294, 11.569], [10.4, 6.648, 6.442], [6.131, 1.59, 6.566], [0.73, 5.397, 10.297], [1.637, 6.351, 14.733], [1.228, 3.154, 5.49], [0.89, 5.026, 11.889], [7.602, 1.926, 7.125], [0.953, 1.858, 6.451], [10.018, 7.888, 10.251], [5.069, 4.354, 5.934], [8.71, 5.757, 9.877], [5.026, 8.877, 10.503], [8.324, 1.999, 12.167], [2.431, 1.623, 7.061], [10.278, 2.245, 7.506], [1.366, 1.892, 11.648], [8.24, 1.114, 10.835], [3.51, 1.493, 8.253], [5.62, 2.829, 5.614], [5.017, 1.381, 7.719], [8.984, 8.704, 11.236], [3.637, 3.474, 12.396], [8.871, 6.285, 5.955], [5.281, 5.062, 10.569], [1.07, 0.865, 10.461], [7.275, 6.494, 6.297], [3.933, 0.438, 14.024], [1.086, 0.457, 17.415], [2.263, 4.556, 7.551], [8.531, 4.134, 7.881], [6.754, 0.474, 10.53], [10.399, 9.663, 6.818], [6.222, 5.468, 5.542], [3.064, 0.186, 9.062], [1.075, 6.776, 12.209], [7.186, 9.444, 6.878], [1.094, 1.873, 18.206], [4.826, 10.83, 22.224], [5.011, 6.626, 14.808], [9.986, 8.647, 18.112], [10.062, 3.184, 20.222], [8.322, 8.39, 22.178], [8.328, 10.833, 22.226], [6.573, 4.431, 21.806], [6.537, 3.368, 18.082], [8.325, 1.773, 20.701], [1.409, 9.821, 18.526], [10.127, 10.453, 16.924], [4.824, 3.137, 22.173], [2.108, 0.115, 14.23], [4.828, 7.018, 20.7], [10.075, 0.654, 20.412], [0.884, 1.384, 13.166], [4.823, 5.581, 22.232], [1.21, 7.344, 18.604], [3.068, 3.177, 20.221], [1.328, 5.577, 22.236], [10.07, 8.431, 20.221], [6.577, 0.654, 20.409], [6.56, 2.063, 16.462], [8.33, 4.572, 18.415], [3.328, 4.948, 16.244], [3.228, 3.388, 18.029], [6.536, 7.535, 16.689], [9.328, 2.086, 15.454], [6.578, 9.682, 21.798], [6.571, 3.181, 20.218], [4.92, 6.154, 16.95], [8.323, 5.582, 22.236], [10.012, 3.505, 18.054], [3.193, 7.468, 16.716], [1.318, 3.135, 22.177], [10.072, 4.432, 21.811], [6.446, 8.844, 18.21], [6.577, 5.902, 20.416], [4.072, 3.55, 13.957], [8.325, 7.021, 20.706], [6.599, 4.915, 16.619], [8.13, 9.837, 18.114], [3.079, 9.679, 21.799], [1.329, 7.015, 20.704], [8.21, 0.827, 16.532], [9.965, 4.847, 16.486], [3.084, 8.426, 20.214], [8.318, 3.139, 22.179], [4.832, 8.388, 22.172], [10.077, 5.905, 20.424], [3.173, 8.738, 18.169], [4.825, 1.768, 20.699], [3.374, 5.613, 14.364], [8.4, 7.286, 18.545], [10.057, 7.515, 16.447], [2.054, 10.502, 16.185], [1.334, 8.386, 22.171], [8.417, 2.039, 18.361], [3.077, 5.899, 20.414], [10.076, 9.684, 21.804], [1.602, 9.019, 13.238], [4.852, 7.351, 18.644], [1.326, 10.826, 22.23], [8.326, 6.016, 16.884], [6.78, 8.042, 14.668], [4.866, 2.166, 18.653], [3.073, 0.651, 20.41], [1.324, 1.767, 20.703], [3.074, 4.431, 21.806], [4.8, 4.642, 18.314], [6.578, 8.43, 20.214], [1.388, 4.377, 18.229], [7.307, 9.838, 15.424], [1.356, 6.086, 16.884], [10.147, 6.954, 14.06], [10.229, 4.947, 13.088], [4.82, 1.9, 15.226], [2.967, 2.127, 11.844], [4.793, 9.837, 17.839], [9.646, 2.834, 13.499], [8.137, 6.606, 14.822]]}, "run_times": ["melt and quench of 2 cells with the learned potential PET-MAD, 64 runs (154 atoms): 1,735 to 4,875 s each on 4 vCPUs (AMD EPYC, Intel Xeon).", "r²SCAN relaxation, 128 runs (154 atoms): 93 to 988 s each on 16 vCPUs (AMD EPYC, Intel Xeon).", "HSE06 single point, 4 runs (154 atoms): 385 to 633 s each on 16 vCPUs (AMD EPYC, Intel Xeon)."]}